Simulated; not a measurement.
{"formula": "ZnMn2F6", "space_group": "P4_2/mnm", "property": "lattice thermal conductivity", "of": {"temperature_K": 600}, "method": {"name": "the phonons' Boltzmann equation with three-phonon, four-phonon and isotope scattering but none by spins, and wave-like tunnelling between branches, on forces from r²SCAN+U", "program": "The DFT code, phono3py 4.13 and FourPhonon 1.3, with our own scripts for the force constants", "known_error": "In our tests near 300 K, some in PBEsol, crystals that were too anharmonic for this method or had imaginary modes came out at 0.3 to 4 times the measured value."}, "notes": ["The crystal is taken as perfectly ordered, and any mixing of its elements on one kind of site, as in a solid solution, would usually lower the conductivity, and greatly if their masses differ widely.", "The forces are those of the antiferromagnetic state that was calculated, at 0 K. Heat that the spins carry is left out, and so is their scattering of phonons. That scattering would lower the lattice's part, above all where the spins are disordered. In our test at 300 K, MnF₂, MnO and MnTe, and NiO and Fe₂O₃ with a U, came out at 0.7 to 1.4 times their measured conductivities, but Cr₂O₃ at 3.4 times.", "An element's sites are numbered in the order in which the structure lists them.", "Wavevectors q are in the reciprocal axes of the conventional cell.", "The remaining notes are on the crystal's structure and ground state.", "In our tests on five chlorides and bromides, the gap in r²SCAN with a U was up to 1.5 eV too narrow. We have tested no fluoride, whose gap may be several eV too narrow.", "r²SCAN+U can choose the wrong magnetic order, or give one to a crystal that really has none."], "caution": "Some of these results are doubtful; see the notes after them.", "structure": {"cell": {"a": 4.827, "c": 9.751}, "sites": [["Zn", "2a", 0, 0, 0], ["Mn", "4e", 0, 0, 0.3337], ["F", "4f", 0.2968, 0.2968, 0], ["F", "8j", 0.3077, 0.3077, 0.3392]], "relaxed_in": "r²SCAN+U (U = 1.7 eV on Mn)", "starting_structure": "a calculated one from the Alexandria database"}, "values": {"conductivity_W_per_m_K": null}, "ground_state": {"method": "r²SCAN+U", "program": "dft", "energy_above_hull_meV_per_atom": 3, "magnetic_order": "antiferromagnetic"}, "notes_on_the_results": {"notes": ["The conductivity isn't settled, since in displacements as large as thermal motion's at 600 K the cubic forces are 32.8% of the harmonic ones, and we trust force constants of the lattice at rest only up to 30%. The fitted force constants give no imaginary phonon.", "Its phonons' widths are on average 8.7% of their frequencies, where we trust this perturbation theory only up to 8%. The solution itself came to 2.97 W/(m K), as a mean over directions. That and the figures below may be far off, and count as no values. In our tests, crystals that were too anharmonic mostly came out at 0.4 to 0.9 times their measured conductivities, but CuI at 4 times. The force constants were fitted to the forces in 66 randomly displaced supercells, with Born charges found by perturbation theory with PBEsol+U, on the crystal as relaxed in that, with a U of 3.9 eV on Mn.", "By direction, the solution came to 2.70 W/(m K) in the plane of a and b, and 3.52 along c.", "The heat capacity is 3.17 MJ/(m³ K). In displacements as large as classical thermal motion's, the cubic forces are 33% of the harmonic ones. The strongest bonds set that figure, which says little of a loosely held atom. Over all the modes, most of which carry little heat, the phonons' widths are on average 8.7% of their frequencies. Four-phonon collisions make 24% of the scattering of those that carry the heat.", "Half of the heat is carried by phonons below 76 cm⁻¹, and nine tenths below 199, in a spectrum that reaches 497. Half is carried by free paths of over 5.2 nm, in modes that hold 2.1% of the heat capacity. Half is carried by phonons that are faster than 2.6 km/s, and half by those that live longer than 1.7 ps. These medians follow whichever modes still carry the heat, so more scattering can raise them.", "By frequency, in steps of 50 cm⁻¹ from zero, the shares of the heat are 32, 34, 14, 10, 4 and 2%, with 4% above 300. By branch, counted from the lowest at each wavevector, the first 6 carry 26, 16, 9, 5, 3 and 3%, and the other 48 together 38%.", "These are the 8 modes with the largest shares of the heat on this mesh of 405 wavevectors, each with its number of equivalent wavevectors, its frequency, speed and lifetime, and their joint share: branch 1 at q = (1/9, 0, 1/5), ×8, 27 cm⁻¹, 2.6 km/s, 21 ps, 3.7%; branch 1 at q = (1/9, 0, 0), ×4, 21 cm⁻¹, 2.7 km/s, 23 ps, 2.7%; branch 3 at q = (0, 0, 1/5), ×2, 44 cm⁻¹, 6.4 km/s, 8.9 ps, 2.5%; branch 2 at q = (1/9, 0, 0), ×4, 32 cm⁻¹, 4.1 km/s, 7.9 ps, 2.1%; branch 2 at q = (1/9, 0, 1/5), ×8, 37 cm⁻¹, 3.6 km/s, 6.0 ps, 2.1%; branch 3 at q = (1/9, 0, 0), ×4, 40 cm⁻¹, 5.0 km/s, 4.8 ps, 2.0%; branch 1 at q = (2/9, 1/9, 0), ×8, 43 cm⁻¹, 4.9 km/s, 4.0 ps, 1.9%; branch 2 at q = (1/9, 1/9, 1/5), ×8, 41 cm⁻¹, 3.3 km/s, 7.5 ps, 1.9%. The modes nearest Γ also stand for the longer waves that the mesh misses, so their shares, and those of the lowest frequencies, depend on the mesh. The four-phonon rates are sampled at random, so the lifetime and share of a mode that is scattered mostly that way can be far off.", "It would be 25% higher without four-phonon scattering, the same with one isotope of each element, and the same by relaxation times. Tunnelling between modes gives 28% of it, or 0.82 W/(m K), which is left out of the shares of the heat above. Our own correction for the longest sound waves, which phono3py's mesh samples poorly, gives 7% of the conductivity. In grains of 100 nm, whose walls scatter every phonon, it is 2.71 W/(m K), or 91% as much. That includes 0.82 W/(m K) of tunnelling, which was calculated again with the walls' scattering added to the modes' widths. Of the heat in those grains, tunnelling aside, half is carried below 82 cm⁻¹ and nine tenths below 213, and the lowest three branches carry 46%. With tunnelling, the conductivity within such a grain is 2.47 W/(m K) along a, 2.47 along b and 3.19 along c. Tunnelling isn't calculated again for the mean values without four-phonon scattering and with one isotope of each element, but is held at 0.82 W/(m K).", "By the fitted force constants, the lowest optical mode at Γ is 50 cm⁻¹, moving the atoms mostly perpendicular to c, with 100% of its kinetic energy on F (66% on F2 and 34% on F1); and the lowest mode of the waves that double the cell, at Z, is 44 cm⁻¹, moving the atoms mostly perpendicular to c, with 42% of its kinetic energy on Mn, 36% on F (24% on F2 and 12% on F1) and 23% on Zn. A mode can be low because its atoms are heavy, so these shares needn't show which atom is held most loosely.", "At 600 K its phonons are strongly damped. Heat then also shifts their frequencies, which is left out, and can change the value by a third or more.", "A separate calculation of its harmonic spectrum, by frozen waves, found no imaginary mode at its own wavevectors."]}, "run_times": {"this_property": ["Drawing of randomly displaced supercells: 2 s on 4 vCPUs (Intel Xeon).", "r²SCAN+U single point, 70 runs (spin-polarised): from 9 s (72 atoms, 4 k-points) to 48 s (90 atoms, 2×2×2 k-mesh) on 16 vCPUs (AMD EPYC), summing to 27 min.", "PBEsol+U single point, 2 runs (18 atoms, spin-polarised): 14 s (75 k-points) and 35 s (192 k-points) on 4 vCPUs (AMD EPYC).", "PBEsol+U relaxation (18 atoms, 75 k-points, spin-polarised, 5 steps): 11 s on 16 vCPUs (AMD EPYC).", "PBEsol+U single point with band energies (18 atoms, 192 k-points, bands at 46 k-points, spin-polarised): 16 s on 16 vCPUs (AMD EPYC).", "PBEsol+U single point with band energies (18 atoms, 192 k-points, bands at 13 k-points, spin-polarised): 34 s on 4 vCPUs (AMD EPYC).", "PBEsol+U DFPT permittivity and Born charges with their ground state (18 atoms, 75 k-points, further k-points of its own for the field's response, spin-polarised): 31 s on 16 vCPUs (AMD EPYC).", "phono3py and FourPhonon, phonon Boltzmann transport with three-phonon scattering and randomly sampled four-phonon processes, after a fit of force constants to given forces (18 atoms, 405 three-phonon q-points): 2.8 min on 16 vCPUs (AMD EPYC).", "Together these used 8.2 vCPU-hours."]}}